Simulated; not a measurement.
{"fragment": "Mo(PF3)6", "formula": "MoP6F18", "covered_by": "O*, 12 in the cell, or 6.8 a nm²", "face": "Mo(110)", "about": "Part of a network of reactions for the thermal atomic layer deposition of Mo on itself. The slab was cut from the crystal at rev-vdW-DF2's lattice (a = 3.149 Å), and is 6.7 Å thick, with its lowest 50% of atoms held. In rev-vdW-DF2's tests of this slab with Cl, CO and an adatom, a finer k-mesh than the energies' moved an energy of adsorption by up to 0.03 eV (1.5%), a wider cell (where the site was the same) by 0.02 eV (0.8%), and more held layers by 0.02 eV (0.9%), where the percentages are of those energies' mean size. ", "method": "Plane-wave PAW DFT in our DFT code. rev-vdW-DF2 made the structures and vibrations, from starts that learned potentials proposed, and r²SCAN+rVV10, optB88-vdW and RPBE are single points on those structures. optB88-vdW is close kin to rev-vdW-DF2, so their agreement shows little. RPBE has no dispersion, so it binds large fragments too weakly, to the slab and to each other. A star marks what is adsorbed. Energies are electronic, with no zero-point energy unless they say so. PET-MAD ran with D3 dispersion. The slab is Mo100, with its lowest 50 atoms held, in a cell of 1.75 nm² by 27.5 Å, with a dipole correction. Its k-mesh is 2×2 shifted for structures and 3×3 for energies, which are extrapolated from a Gaussian smearing of 0.2 eV. Each energy had a search for lower electronic states. rev-vdW-DF2's also tested for a magnet, and the other methods have spin only where it found one. In a bond or a structure the slab's atoms are marked (s) and the layer's (l), and z is from the slab's highest atom under the layer alone. Atoms count as bonded within 1.22 times the sum of their covalent radii plus 0.1 Å, and hollows of different stacking aren't told apart. Wavenumbers are with the slab held still, so by the reduced mass the stretch of a bond to one of its atoms is too low, by up to about half where that atom is much the lighter. The layer is held still too, so the stretch of a heavy atom's bond to one of its light atoms can be several times too low. The layer's copies are spectators, and whatever the equation names is added to them. Every structure has that same count, which stay whole on the slab but are arranged anew, and its energy is taken against the layer alone, as its own search arranged it, which needn't be the lowest way. What is added can squeeze the spectators into the rest of a small cell, which can cost more than on a wide face at this coverage. Only a metal atom that is added, bare or in a complex, may bond to spectators, and not if one of its ligands is their like. Any other bond to one counts as another species, and so as another step. Whether such a layer would form, or last at a process's temperature, isn't tested here.", "the_layer_alone_in_rev-vdW-DF2": {"copies_by_their_bonds": {"O to 3 Mo": 12}}, "known_errors": ["Against 9 binding energies of H, O and small molecules on Ru, Rh and Ir, derived from measurements, the mean absolute error was 0.33 eV (29% of the mean size) in rev-vdW-DF2, 0.49 (43%) in r²SCAN+rVV10, 0.33 (29%) in optB88-vdW and 0.29 (25%) in RPBE. In rev-vdW-DF2, all of them were too strong. RPBE's error is mostly that of NH₃ and two alkanes, which it binds too weakly or not at all. In rev-vdW-DF2, 7 differences between them of over 0.2 eV (0.61 on average) were 25% off, and 100% had the right sign. So rev-vdW-DF2 missed our pass mark (0.2 eV and 25%, with differences under 50% off and 85% right in sign). Trends between faces are barely tested. No measured case had a halogen, a precursor or a large ligand, or was on Mo or a compound.", "In all 26 whole reactions that were checked against tabulated enthalpies (of metal halides, carbonyls and RuO₄), all four methods put the way from the gaseous precursor to the film too far uphill, by a mean 1.6 to 1.9 eV a molecule (47% to 57% of the mean size). Their spread doesn't show this error, and how it's shared among the steps is unknown.", "That check is of clean faces. Among spectators only two values were checked, water's binding among O on Ru and CO's barrier to burning among O on Rh (with 0.44 of a layer, against the measured 0.5), and the mean absolute error was 0.18 eV (20% of the mean size) in rev-vdW-DF2, 0.33 (37%) in r²SCAN+rVV10, 0.18 (21%) in optB88-vdW and 0.27 (30%) in RPBE. These are too few for a pass.", "A lower arrangement may exist. A fragment that is no step's reactant has seldom had such a start.", "Of 161 random states and tops on covered faces, a search twice as long from another seed found one lower by over 0.1 eV for 29 (18%), by 1.12 eV at most, and only a higher one for 25. It found one for 1 of the 2 that had none.", "In 14 random cases with no spin in the narrower cells, VASP's r²SCAN+rVV10 gave the saddles' heights over their two ends within 0.008 eV of this program's on average (1.0% of their mean size), and 0.04 eV at worst."], "search": "The learned potential PET-MAD relaxed 56 starts, and then 32 changes to the lowest. The starts brought the free molecule down onto the layer or into a hole in it, or took its poses from the clean face, so a lower form may lie behind a barrier. Another learned potential relaxed the lowest again. DFT relaxed 5 of the proposed structures.", "reaction": "Mo(PF3)6(g) → Mo(PF3)6*", "its_energy_eV": {"covered": {"rev-vdW-DF2": -0.59, "r²SCAN+rVV10": -0.87, "optB88-vdW": -0.88, "RPBE": 0.43, "range": "1.31 eV, 189% of their mean size (0.29 eV without RPBE)", "signs": "differ, but only by RPBE's"}, "clean": {"rev-vdW-DF2": -0.44, "r²SCAN+rVV10": -0.66, "optB88-vdW": -0.65, "RPBE": 0.37}}, "rise_from_the_clean_face_eV": {"rev-vdW-DF2": -0.15, "r²SCAN+rVV10": -0.21, "optB88-vdW": -0.23, "RPBE": 0.05, "range": "0.28 eV, 175% of their mean size (0.08 eV without RPBE)", "signs": "differ, but only by RPBE's"}, "in_rev-vdW-DF2": {"bonded": "no bond to the slab", "bonded_on_the_clean_face": "no bond to the slab", "bonds_to_the_slab_Å": "none, and the nearest contact is 3.21 Å", "own_bonds_Å": {"Mo1–P3": 2.37, "F2–P3": 1.58, "P3–F4": 1.58, "P3–F5": 1.57, "Mo1–P7": 2.36, "F6–P7": 1.59, "P7–F8": 1.58, "P7–F9": 1.58, "Mo1–P11": 2.37, "F10–P11": 1.58, "P11–F12": 1.58, "P11–F13": 1.58, "Mo1–P15": 2.37, "F14–P15": 1.58, "P15–F16": 1.58, "P15–F17": 1.58, "Mo1–P19": 2.38, "F18–P19": 1.57, "P19–F20": 1.57, "P19–F21": 1.58, "Mo1–P23": 2.36, "F22–P23": 1.58, "P23–F24": 1.58, "P23–F25": 1.58}, "bader_charge_e": -0.07, "bader_charges_e": {"Mo1": 0.62, "F2": -0.79, "P3": 2.27, "F4": -0.79, "F5": -0.79, "F6": -0.81, "P7": 2.25, "F8": -0.79, "F9": -0.8, "F10": -0.79, "P11": 2.27, "F12": -0.79, "F13": -0.79, "F14": -0.79, "P15": 2.25, "F16": -0.8, "F17": -0.8, "F18": -0.79, "P19": 2.28, "F20": -0.79, "F21": -0.79, "F22": -0.79, "P23": 2.25, "F24": -0.79, "F25": -0.79}, "work_function_eV": {"the_layer_alone": 5.25, "with_it": 5.1}, "wavenumbers_cm-1": "5 9 15 16 21 22 24 25 31 35 48 51 58 59 62 74 81 84 86 90 94 169 169 172 192 193 197 197 199 200 204 206 206 211 214 216 314 316 317 342 344 346 356 357 359 360 361 364 404 405 406 466 468 477 480 481 507 774 790 795 800 803 804 811 814 819 823 828 838 843 849 853 855 861 911", "to_the_nearest_spectators_Å": ["F16–O(l) 2.93", "F18–O(l) 3.03", "F20–O(l) 3.05"], "structure_Å": "Mo1 0.00 0.00 5.57; F2 0.99 -1.98 8.18; P3 -0.15 -1.79 7.11; F4 -0.15 -3.27 6.54; F5 -1.38 -1.93 8.08; F6 -0.82 1.85 2.80; P7 0.19 1.78 4.02; F8 -0.02 3.26 4.53; F9 1.53 2.02 3.22; F10 3.01 0.57 7.12; P11 1.52 1.08 7.02; F12 1.20 1.11 8.56; F13 1.84 2.62 6.84; F14 -2.65 -2.06 4.96; P15 -1.63 -1.10 4.24; F16 -1.21 -2.08 3.07; F17 -2.68 -0.25 3.43; F18 3.05 -0.31 4.01; P19 1.84 -1.14 4.58; F20 1.65 -2.12 3.36; F21 2.67 -2.12 5.50; F22 -2.90 0.43 7.36; P23 -1.78 1.19 6.56; F24 -1.48 2.32 7.62; F25 -2.73 2.04 5.62; O(l) 0.24 -3.63 1.06; O(l) 3.73 -0.32 1.06; O(l) 0.94 -0.28 1.05"}, "run_times": ["a search for a fragment's layers with the learned potential PET-MAD (137 atoms): 3,365 s on 16 vCPUs (AMD EPYC).", "anneals by molecular dynamics, and relaxations with a learned potential, and not DFT (112 atoms): 127 s on one shared H100.", "relaxations with a learned potential, and not DFT, 2 runs (112 to 137 atoms): 1 to 3 s each on one shared H100.", "rev-vdW-DF2 relaxation of a slab in our DFT code, 9 runs (112 to 137 atoms): 146 to 1,251 s each on 16 vCPUs (AMD EPYC, Intel Xeon).", "rev-vdW-DF2 single point on a slab in our DFT code, with a search for lower electronic states, 2 runs (112 atoms): 129 to 618 s each on 16 vCPUs (AMD EPYC, Intel Xeon).", "a search for a fragment's poses with the learned potential PET-MAD (125 atoms): 867 s on 16 vCPUs (AMD EPYC).", "a search for a fragment's poses among spectators with the learned potential PET-MAD (137 atoms): 391 s on 16 vCPUs (AMD EPYC).", "a run of our DFT code that needed more memory, 2 runs (112 to 137 atoms): 379 to 399 s each on 16 vCPUs (Intel Xeon).", "rev-vdW-DF2 single point on a slab in our DFT code, with a search for lower electronic states, 2 runs (112 to 137 atoms): 354 to 812 s each on 32 vCPUs (AMD EPYC, Intel Xeon).", "r²SCAN+rVV10 single point on a slab in our DFT code, with a search for lower electronic states, 2 runs (112 to 137 atoms): 294 to 1,528 s each on 16 vCPUs (AMD EPYC, Intel Xeon).", "optB88-vdW single point on a slab in our DFT code, with a search for lower electronic states, 2 runs (112 to 137 atoms): 161 to 198 s each on 16 vCPUs (AMD EPYC, Intel Xeon).", "RPBE single point on a slab in our DFT code, with a search for lower electronic states, 2 runs (112 to 137 atoms): 104 to 298 s each on 16 vCPUs (AMD EPYC, Intel Xeon).", "rev-vdW-DF2 force constants of an adsorbate by finite differences in our DFT code, 5 runs (137 atoms): 1,850 to 4,482 s each on 16 vCPUs (AMD EPYC, Intel Xeon)."]}